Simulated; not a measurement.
{"formula": "Ba2Cu5Zn12", "space_group": "R-3m", "property": "optical response and colour of a metal", "method": {"name": "r²SCAN", "program": "dft", "known_error": "In our tests on 21 metals, its reflectance near 633 nm missed the measured one by 4 percentage points in the median, but by 19 to 28 in copper, TiN and AuAl₂, and in an earlier test by 38 in VN."}, "notes": ["The spectrum is that of independent particles, without local fields or spin–orbit coupling. The free electrons' damping isn't calculated, but taken as 0.1 eV. The transitions between bands are smeared by 0.1 eV, and their lifetimes, which would smooth peaks and dips, are left out.", "A reflectance is a flat surface's at normal incidence, and the colour is that of its mirror reflection in daylight. They and ε are means over polarisations. The film is free-standing and has that mean ε, and the sunlight is AM1.5G. The sphere is far smaller than the wavelength, and a value for a range is a mean over photon energy.", "r²SCAN puts the filled d bands of Cu too high, so any transitions from them begin too low, in a true metal by some tenths of an eV.", "The lowest plasmon is taken as the first energy at which ε₁ rises through zero with an ε₂ under 2, or under 5 if that zero is sharp. The strongest peak of energy loss can lie far higher. Over 8 eV ε₁ often grazes zero, so the plasmon can be many eV wide, and another zero could have counted. Its energy hasn't been tested against measurement."], "values": {"unscreened_plasma_energy_of_free_electrons_eV": 3.97, "least_unscreened_plasma_energy_over_polarisations_eV": 3.53, "polarisation_of_plasmon_and_onset": "along c", "lowest_plasmon_eV": 11.23, "interband_onset_eV": null, "reflectance_percent": {"450 nm": 68, "550 nm": 70, "633 nm": 68, "650 nm": 68}, "permittivity_at_633_nm": {"ε1": -12, "ε2": 22}, "interband_ε2": {"0.5 eV": 115, "0.75 eV": 95, "1 eV": 66, "1.25 eV": 40, "1.5 eV": 26, "2 eV": 22, "3 eV": 9.0, "5 eV": 4.8}, "plasmonic_quality_−ε1/ε2_at_633_nm": 0.54, "colour_CIELAB": {"L*": 87, "a*": -2, "b*": 2, "C*": 2}, "sunlight_absorbed_by_an_opaque_piece_percent": 28, "daylight_through_a_10_nm_film_percent": 20, "width_of_hyperbolic_range_eV": 0.0, "absorption_of_a_small_sphere_in_water_um2_per_um3": {"400 to 700 nm": 16, "700 to 1350 nm": 3.1}, "mean_interband_ε2_from_800_to_2500_nm": 66}, "structure": {"cell": {"a": 9.201, "c": 12.818}, "sites": [["Ba", "6c", 0, 0, 0.3638], ["Cu", "6c", 0, 0, 0.0999], ["Cu", "9d", 0.5, 0, 0.5], ["Zn", "18f", 0.2785, 0, 0], ["Zn", "18h", 0.1458, 0.8542, 0.1846]], "relaxed_in": "r²SCAN", "starting_structure": "a calculated one from the Alexandria database"}, "ground_state": {"method": "r²SCAN", "program": "dft", "energy_above_hull_meV_per_atom": 64, "magnetic_order": "none"}, "notes_on_the_results": {"notes": ["The free electrons' plasma energy is 3.97 eV (3.5 across c and 4.7 along c). The plasmon is given for light polarised along c, where the crystal conducts best. With the transitions between bands, the lowest plasmon lies at 11.23 eV, where that polarisation's ε₁ rises through zero and ε₂, with the free electrons' part, is 0.97.", "For light polarised along c, the ε₂ of the transitions between bands is already over 1 at 0.3 eV, the lowest energy that is looked at, so no onset is given. A clear window, in which it stays under 1 just above the plasmon, is looked for only where the plasmon lies under 5 eV.", "At 633 nm, depending on the polarisation, it reflects 67% across c and 69% along c, a contrast of 2 points.", "The absorption of a small sphere of it in water has no strong, clear peak between 0.5 and 5 eV, but rises to 109 μm² per μm³ by 5 eV. The sphere's plasmon needs ε₁ near −3.5 and a small ε₂.", "From 0.55 eV to 0.71 eV, ε₁ is negative for one polarisation and positive for another. But to count as hyperbolic it has to be larger in size than ε₂ in both, and no such range is 0.05 eV wide. Within that stretch it comes nearest at 0.63 eV, where ε is 1.6 + 99i across c and −71 + 119i along c."]}, "run_times": {"this_property": ["r²SCAN single point with independent-particle optics (19 atoms, 200 k-points, 236 bands, k·p interpolation between the k-points): 7.4 min on 4 vCPUs (Intel Xeon)."]}}